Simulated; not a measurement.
{"formula": "Cs8Ga11Cl", "space_group": "R-3c", "property": "orbital make-up of the electronic states", "method": {"name": "r²SCAN, with Löwdin's projections of the states", "program": "our DFT code", "known_error": "In our tests on 61 crystals, our DFT code and VASP agreed within 0.05 eV on a centre and 1 point on a share nine times in ten, but another choice of orbitals often changes a share by 10 to 60% of itself, and typically moves a centre by 0.1 eV, or by 0.3 for an early metal's d and 0.7 for a metal's p."}, "notes": ["Our DFT code projects the states on free atoms' orbitals, made orthogonal by Löwdin's method, and our own script averages over energy, so counts and shares are approximate.", "A shell's centre is the mean energy of the middle 80% of its filled states, over all its element's atoms, and its marks are the means around their 10% and 90% points. Its count includes its share of the bonds, so a formally empty shell has one too.", "Energies are from the valence-band top, and states are counted down to −17 eV. A shell may have gaps between its marks, so its centre is a mean and needn't be a level. Weight in a distant band can pull a mark far out, and the centre too.", "The shares of the highest filled and the lowest empty state are means over any states that are degenerate with them. Those within 0.3 eV can differ, since a flatter band nearby can outweigh that state.", "The rest of the states lies in shells that aren't named, such as most elements' outer s, or in no orbital, as between the atoms. At the lowest empty state it is so large that the named shells are a poor description. Most metals' empty p shells aren't projected on, so their neighbours' counts and shares take in part of that weight.", "The empty d shell of Cs isn't projected on, so the other atoms' shares take in part of that weight.", "These states are calculated without spin–orbit coupling, which would split Cs 5p.", "The remaining notes are on the crystal's structure and ground state.", "The gap in r²SCAN is typically 20 to 30% too narrow, by our tests."], "structure": {"cell": {"a": 10.023, "c": 50.718}, "sites": [["Cs", "12c", 0, 0, 0.0743], ["Cs", "36f", 0.0277, 0.4058, 0.3107], ["Ga", "12c", 0, 0, 0.2064], ["Ga", "18e", 0.1848, 0, 0.25], ["Ga", "36f", 0.0013, 0.2506, 0.7233], ["Cl", "6b", 0, 0, 0]], "relaxed_in": "r²SCAN", "starting_structure": "a calculated one from the Materials Project"}, "values": {"filled_shells": {"Cs 5p": {"electrons_per_atom": 5.9, "centre_eV": -9.86, "lower_mark_eV": -10.2, "upper_mark_eV": -9.5}, "Ga 4s": {"electrons_per_atom": 1.3, "centre_eV": -4.69, "lower_mark_eV": -8.6, "upper_mark_eV": -1.2}, "Ga 4p": {"electrons_per_atom": 2.2, "centre_eV": null, "lower_mark_eV": null, "upper_mark_eV": -0.2}, "Cl 3p": {"electrons_per_atom": 5.8, "centre_eV": -4.3, "lower_mark_eV": -4.4, "upper_mark_eV": -4.2}}, "shares_within_0.3_eV_of_the_valence_band_top_percent": {"Ga 4p": 78, "Ga 4s": 11, "the rest": 10}, "shares_within_0.3_eV_of_the_conduction_band_bottom_percent": {"Ga 4p": 62, "Ga 4s": 4, "the rest": 35}, "shares_of_the_highest_filled_state_percent": {"Ga 4p": 72, "Ga 4s": 20, "the rest": 9}, "shares_of_the_lowest_empty_state_percent": {"Ga 4p": 58, "Ga 4s": 2, "the rest": 40}}, "ground_state": {"method": "r²SCAN", "program": "our DFT code", "energy_above_hull_meV_per_atom": 0, "magnetic_order": "none"}, "notes_on_the_results": {"notes": ["Part of Ga 4p lies far down, among the s bands, which pull its lower mark down to −7.8 eV, and can pull its centre too, which comes out at −1.91 eV, so neither is given as a value.", "The highest energy at which Cs 5p holds most of the states is −9.22 eV, and the next band begins 1.80 eV above that."]}, "run_times": {"this_property": ["Our DFT code, r²SCAN single point with density of states (40 atoms, 3×3×3 k-mesh, 7×7×7 k-mesh for the density of states): 4.5 min on 16 vCPUs (AMD EPYC)."]}}